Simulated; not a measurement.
{"formula": "CuAlTeS", "space_group": "Cc", "property": "point defect", "of": {"defect": "Mg on Cu's site"}, "method": {"name": "HSE06 supercell at one k-point, with the atoms held where r²SCAN left them after a search in PBEsol, and corrected for its size", "program": "VASP 6.6.1, with our DFT code for the band gap and the permittivities, and pydefect 0.10.1 for the correction"}, "notes": ["Charges from +1 to −1 were calculated, in a supercell of 48 atoms whose images lie 10.5 Å apart. There, at one mean-value k-point, away from Γ, VASP relaxed eleven defect structures with PBEsol, and then, with r²SCAN, the best at each charge that the defect held. A relaxation stops, often at its first step in the second functional, once it is predicted to gain under 4 meV more in the first or 8 meV in the second, and that gain is counted. One that runs out of steps may have up to 50 meV left. The size correction (after Kumagai and Oba) uses a static permittivity of 9.3 to 9.8 by axis.", "This Mg has its usual valence at a charge of +1, so at −1 the last electrons may be trapped on the host's atoms beside it, or lie in its own 3s shell. Only the nearest neighbours are listed, so longer bonds may be left out.", "The remaining notes are on the crystal's structure and ground state.", "r²SCAN puts Cu's and Ag's filled d levels too high, so such a compound's gap is typically 0.6 to 1.1 eV too narrow, and can close."], "caution": "Some of these results are doubtful; see the notes after them.", "values": {"host_band_gap_eV": 2.48, "stable_charges": [1, -1], "transition_levels": [{"charges": "+1/-1", "above_valence_band_eV": 2.08, "below_conduction_band_eV": 0.4}]}, "structure": {"cell": {"a": 8.003, "b": 8.001, "c": 6.83, "beta": 124.73}, "sites": [["Cu", "4a", 0, 0.1511, 0], ["Al", "4a", 0.0449, 0.3941, 0.4986], ["Te", "4a", 0.148, 0.121, 0.7497], ["S", "4a", 0.15, 0.3788, 0.249]], "relaxed_in": "r²SCAN", "starting_structure": "a calculated one from the Open Quantum Materials Database"}, "ground_state": {"method": "r²SCAN", "program": "our DFT code", "energy_above_hull_meV_per_atom": 45, "magnetic_order": "none"}, "notes_on_the_results": {"notes": ["VASP then ran HSE06 on three of the defect's structures and on the perfect cell, with the atoms held. Those are the states that were stable in r²SCAN or might become so, and the hybrid hasn't tested any other charge. The valence-band top is the perfect cell's highest level, moved by r²SCAN's step from its k-point to the true top, and the gap of 2.5 eV is HSE06's by our DFT code. These values leave out spin–orbit coupling, which narrows the ground state's gap by 0.02 eV.", "As the Fermi level rises through the gap, the defect's charge goes from +1 to −1. (+1/−1) lies 2.08 eV above the valence-band top and 0.40 eV below the conduction-band bottom. It takes more than one electron at once (negative U), and there the charge 0 lies 0.12 eV higher.", "Counting from the valence-band top, the study from r²SCAN's energies, in the same gap, has (+1/−1) at 2.11 eV.", "At a charge of +1, it has 2 S at 2.44 Å and 2 Te at 2.70 Å, where Cu had 2 S at 2.31 Å and 2 Te at 2.59 Å. At a charge of −1, it has 2 S at 2.46 to 2.53 Å, 2 Te at 2.72 to 2.97 Å and 1 Al at 2.82 Å, where Cu had 2 S at 2.31 Å and 2 Te at 2.59 Å, and lies 0.7 Å off the site.", "HSE06 often makes so wide a gap too narrow, by a few tenths of an eV or, in the widest, by over 2 eV, so levels may lie further from one edge or both than is given, and one just inside the true gap may be missed."], "on_the_method": {"known_error": "Twenty donors' levels were 0.13 eV from measured ones on average, but the eight deeper than 0.1 eV were 0.3 off and the worst 1.2."}}, "run_times": {"this_property": ["Our DFT code, r²SCAN single point (8 atoms, 60 k-points): 6 s on 4 vCPUs (AMD EPYC 9R45).", "Our DFT code, HSE06 single point with band energies (8 atoms, 60 k-points, bands at 2 k-points): 96 s on 16 vCPUs (Intel Xeon).", "Our DFT code, r²SCAN single point with band energies (8 atoms, 5×5×5 k-mesh, bands at 4 k-points): 8 s on 4 vCPUs (AMD EPYC 9R45).", "Our DFT code, r²SCAN DFPT Γ-point phonons, permittivity and Born charges with their ground state (8 atoms, 80 k-points, 288-point k-mesh for the density and further k-points of its own for the field's response): 86 s on 16 vCPUs (AMD EPYC).", "pydefect, finite-size charge corrections, 18 runs: 2 to 3 s each on 4 vCPUs (AMD EPYC), summing to 38 s.", "Its runs, timed or not, include those on the perfect crystal, and the semilocal search for the defect's structures."]}}